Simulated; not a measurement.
{"material": "amorphous Hf₂Si₂O₅N₂", "defect": "P in place of Si", "method": "These results are calculated by density functional theory, in the hybrid HSE06 unless a key names another functional. The film is modelled by 6 periodic cells, with no surface, which were chosen from 12 for a low energy, a wide gap and few dangling bonds. First the learned potential PET-MAD-S 1.6 quenched them from the melt at about 70 K/ps, with springs to keep hot anions from pairing. r²SCAN then aged each by keeping whichever of over 100 local disturbances lowered it, and r²SCAN+rVV10 relaxed it to zero stress. Plain r²SCAN then relaxed its atoms once more. Each site is a random Si atom of a cell. The film only relaxes about the defect, and isn't melted or annealed with it, so an impurity that was there during growth may be bonded otherwise. Our plane-wave PAW DFT code relaxed each charge at fixed volume and spin, first in r²SCAN (500 eV) from distorted starts and from the neighbouring charges' structures, and then in HSE06 (450 eV) from the best of those, at Γ. Spin–orbit coupling and zero-point motion are left out. Charged cells have Kumagai and Oba's correction, and vertical levels that of Gake et al., both in our own code, with the film's dielectric constants from perturbation theory in r²SCAN, at Γ in one to three of its cells.", "known_error": "In our tests, mostly on vacancies, H and main-group guests in oxides and nitrides, a site's thermodynamic level in HSE06 moved by 0.05 eV in VASP at the same structures (root mean square), by 0.2 in a cell four times as large, and by 0.2 with 60% more starts, which moved a mean of six sites by 0.1. Most hardly moved, and a few by 1 eV or more. Those starts moved HSE06's vertical levels by 0.4 eV, and formation energies in both HSE06 and r²SCAN by 0.2, apart from two sites in Si₃N₄. Where we compared them, HSE06's gaps of such cells lay from about 1.5 eV under measured ones (SiO₂ and AlN) to about 1 over (Nb₂O₅), so whether a level near an edge is in a real film's gap isn't settled.", "check_against_measurements": "We found no measured level of an identified defect in an amorphous nitride. In HSE06, eleven vertical levels in amorphous oxides were 0.9 eV from measured absorption, photoemission and detrapping energies (root mean square), which misses our bar of 0.6, though an absorption also has the attraction that these leave out. The error in a change was 1.2 eV, against 2.1 for predicting none. HSE06's thermodynamic levels in two silicate glasses failed against redox potentials in melts: under 80% of pairs were in order, and changes were worse than predicting none. A melt compensates each charge and these cells don't, and the errors follow the defect's charge, by about 1 eV for each unit.", "definitions": "A level is the Fermi level at which two relaxed charges are equal in energy, whatever barrier lies between them. A vertical level keeps the atoms of its first charge, and has no attraction between electron and hole. Each method's edges are its own highest filled and lowest empty levels of the same cell with nothing added. They can be tail states, and they and the film's own traps can lie on the miscoordinated atoms that a fast quench leaves. U is the level at which a charge gains an electron less that at which it loses one. It is given only at sites where every carrier is on or beside the defect, and the spin on the P changes in both steps with no bond between anions made or broken, so its mean needn't be the difference of the mean levels. A carrier counts as spread if under about half of it lies in a sphere of 15 atoms' volume. So small a cell can't hold a shallow, hydrogen-like state. A state with no unpaired electron is spin-restricted. Each method has its own state of each charge, which is the lowest that it found, except that one with a spread carrier has to be 0.7 eV lower to count, and one with a carrier trapped elsewhere 0.5 eV. Charges that weren't tried can be lower, as the film itself can trap further carriers. A bond is any contact within 0.45 Å of the covalent radii's sum that no third atom bridges at over 80°. Formation energies have the Fermi level at the method's own valence edge, and exchange atoms with black P and Si. They leave out what the glass itself gained, where undoing the defect shows a gain. If the P held all the change, its formal valence would be the charge plus 4. An atom's spin or share is that in its Voronoi cell.", "charges_tried": ["+1", "0", "−1"], "site": "6 of 6", "place_angstrom": [4.08, 9.84, 4.34], "bonds_of_the_Si_that_was_there_in_r2scan": "O at 1.59, O at 1.61, O at 1.67, N at 1.71 Å", "the_host_cells_atoms_by_number_of_bonds_in_r2scan": {"Hf": {"5": 5, "6": 11, "7": 4}, "N": {"3": 12, "4": 8}, "O": {"2": 18, "3": 31, "4": 1}, "Si": {"4": 18, "5": 2}}, "structure_before_relaxing_made_from_the_r2scan_host": {"lattice_angstrom": [[11.024, -0.077, -0.093], [-0.079, 11.324, 0.432], [-0.09, 0.417, 10.899]], "positions_angstrom": {"Hf1": [6.09, 1.53, 8.98], "Hf2": [8.43, 10.49, 3.09], "Hf3": [1.58, 3.59, 2.9], "Hf4": [5.06, 10.51, 1.46], "Hf5": [4.3, 9.34, 9.01], "Hf6": [10.62, 0.95, 1.78], "Hf7": [9.83, 2.17, 5.11], "Hf8": [8.04, 10.81, 10.85], "Hf9": [10.64, 4.67, 10.72], "Hf10": [9.04, 4.27, 2.69], "Hf11": [8.97, 3.08, 8.25], "Hf12": [4.2, 6.08, 1.06], "Hf13": [1.22, 7.35, 8.74], "Hf14": [5.39, 2.86, 1.69], "Hf15": [4.66, 0.62, 5.71], "Hf16": [7.58, 7.58, 1.77], "Hf17": [5.88, 6.02, 4.32], "Hf18": [6.83, 9.03, 6.54], "Hf19": [0.62, 0.16, 7.28], "Hf20": [3.32, 4.26, 9.53], "N21": [4.47, 4.18, 0.36], "N22": [9.35, 8.42, 0.52], "N23": [6.38, 4.64, 5.89], "N24": [2.34, 3.89, 4.8], "N25": [6.11, 8.58, 8.34], "N26": [2.77, 8.55, 7.94], "N27": [10.35, 4.59, 8.78], "N28": [3.22, 1.87, 6.71], "N29": [10.28, 10.21, 2.36], "N30": [0.1, 7.03, 10.56], "N31": [4.55, 11.36, 8.29], "N32": [3.53, 11.46, 4.35], "N33": [8.59, 0.63, 0.89], "N34": [2.95, 11.33, 1.57], "N35": [6.99, 7.4, 5.27], "N36": [7.08, 9.57, 1.71], "N37": [0.62, 6.29, 7.1], "N38": [1.99, 0.59, 9.16], "N39": [8.11, 6.02, 3.23], "N40": [8.09, 1.12, 8.86], "O41": [8.86, 3.36, 10.31], "O42": [8.59, 8.53, 3.56], "O43": [5.82, 3.94, 3.45], "O44": [9.76, 11.42, 6.86], "O45": [5.31, 10.02, 5.45], "O46": [4.89, 7.45, 10.23], "O47": [0.99, 9.53, 0.45], "O48": [0.25, 1.16, 10.98], "O49": [2.34, 5.95, 9.48], "O50": [0.98, 5.07, 1.56], "O51": [7.14, -0.26, 6.49], "O52": [7.63, 3.17, 1.69], "O53": [4.08, 6.22, 5.09], "O54": [8.42, 1.95, 6.56], "O55": [4.57, 9.25, 2.95], "O56": [1.57, 3.82, 7.44], "O57": [10.68, 3.61, 3.78], "O58": [8.69, 10.21, 8.87], "O59": [9.91, 6.76, 5.06], "O60": [10.83, 1.75, 8.39], "O61": [9.41, 0.84, 3.57], "O62": [9.27, 7.57, 8.9], "O63": [6.63, 5.94, 8.47], "O64": [1.45, 6.4, 4.51], "O65": [0.75, 8.58, 5.9], "O66": [3.11, 8.83, 5.13], "O67": [4.48, 4.62, 7.97], "O68": [5.93, 1.95, 5.16], "O69": [1.47, 3.31, 10.19], "O70": [11.08, 9.4, 8.26], "O71": [7.42, 7.37, 10.6], "O72": [0.76, 1.85, 5.85], "O73": [6.83, 3.38, 8.17], "O74": [10.47, 2.99, 1.45], "O75": [3.44, 2.48, 2.37], "O76": [6.36, 2.54, 10.73], "O77": [8.83, 8.86, 6.69], "O78": [1.34, 1.47, 2.88], "O79": [6.04, 11.15, 10.55], "O80": [9.16, 5.91, 11.56], "O81": [8.17, 3.26, 4.29], "O82": [3.55, 10.05, 10.79], "O83": [10.08, 3.82, 6.45], "O84": [5.72, 6.71, 2.21], "O85": [4.07, 2.23, 9.29], "O86": [0.35, 7.68, 2.18], "O87": [5.6, 0.86, 1.91], "O88": [3.16, 5.25, 2.84], "O89": [2.58, 7.16, 0.89], "O90": [2.0, 10.73, 6.64], "Si91": [8.4, 0.37, 7.3], "Si92": [9.38, 7.33, 10.55], "Si93": [3.4, 1.16, 8.24], "Si94": [0.16, 4.71, 7.44], "Si95": [0.42, 7.02, 5.6], "Si96": [2.19, 9.13, 6.43], "Si97": [6.04, 4.7, 7.55], "Si98": [2.03, 2.91, 6.14], "Si99": [2.28, 10.51, 0.27], "Si100": [2.82, 5.51, 4.44], "Si101": [0.88, 1.87, 9.71], "Si102": [1.08, 6.67, 1.13], "Si103": [9.5, 8.98, 8.13], "Si104": [6.31, 7.25, 9.37], "Si105": [10.78, 8.97, 1.37], "Si106": [2.92, 0.9, 2.57], "Si107": [7.98, 2.14, 0.44], "Si108": [8.48, 7.16, 4.46], "Si109": [6.6, 3.36, 4.82], "P110": [4.08, 9.84, 4.34]}}, "gap_in_hse06_ev": 4.27, "gap_in_r2scan_ev": 3.34, "levels": [{"charges": "+1/0", "above_valence_edge_in_hse06_ev": 3.4, "below_conduction_edge_in_hse06_ev": 0.87, "above_valence_edge_in_r2scan_ev": 2.7, "notes_on_hse06": ["Here a carrier lies mainly on the film's atoms beyond the defect's first neighbours at charge 0, in a trap that the film has anyway or that the defect made."]}, {"charges": "0/−1", "above_valence_edge_in_hse06_ev": 2.46, "below_conduction_edge_in_hse06_ev": 1.81, "above_valence_edge_in_r2scan_ev": 1.74, "notes_on_hse06": ["Here a carrier lies mainly on the film's atoms beyond the defect's first neighbours at charge 0, in a trap that the film has anyway or that the defect made."]}, {"charges": "+1/−1", "above_valence_edge_in_hse06_ev": 2.93, "below_conduction_edge_in_hse06_ev": 1.34, "above_valence_edge_in_r2scan_ev": 2.22}], "vertical_levels": [{"from_charge": "−1", "to_charge": "0", "above_valence_edge_in_hse06_ev": 0.29, "below_conduction_edge_in_hse06_ev": 3.98}], "states_in_hse06": [{"charge": "+1", "unpaired_electrons": 0, "lowest_of_the_charges_tried_at_fermi_levels": "below 2.93 eV", "formation_energy_in_r2scan_ev": -0.14, "correction_included_in_hse06_ev": 0.16, "bonds_of_the_added_P": "O at 1.50, O at 1.54, O at 1.58, N at 1.60 Å", "unpaired_electrons_tried_in_either_method": [0], "starts": {"HSE06": 1, "r²SCAN": 7}, "largest_force_ev_per_angstrom": 0.011, "relaxed_positions_of_atoms_that_moved_over_0.15_angstrom": {"O55": [4.55, 9.31, 3.09]}}, {"charge": "0", "unpaired_electrons": 1, "carriers": "some trapped elsewhere in the film", "formation_energy_in_r2scan_ev": 2.56, "bonds_of_the_added_P": "O at 1.50, O at 1.54, O at 1.57, N at 1.60 Å", "shortest_new_or_shortened_unbridged_contacts_between_the_films_cations": ["Hf2–Hf18 at 3.78 Å"], "atoms_with_most_spin": [{"atom": "Hf2", "spin": 0.48, "from_the_added_atom_angstrom": 4.6, "bonds": "O at 2.04, N at 2.09, N at 2.14, O at 2.21, N at 2.38, Hf at 3.78 Å"}, {"atom": "Hf18", "spin": 0.17, "from_the_added_atom_angstrom": 3.6, "bonds": "O at 1.97, N at 2.06, N at 2.07, O at 2.10, O at 2.21, Hf at 3.78 Å"}], "other_minima": [{"uncorrected_energy_over_this_in_hse06_ev": 0.41, "unpaired_electrons": 1}, {"uncorrected_energy_over_this_in_hse06_ev": 0.8, "unpaired_electrons": 1, "carriers": "on or beside the defect"}], "unpaired_electrons_tried_in_either_method": [1], "starts": {"HSE06": 3, "r²SCAN": 12}, "largest_force_ev_per_angstrom": 0.041, "relaxed_positions_of_atoms_that_moved_over_0.15_angstrom": {"Hf18": [6.92, 9.11, 6.41], "O42": [8.73, 8.36, 3.33], "O45": [5.1, 9.99, 5.54], "O55": [4.55, 9.32, 3.13], "O66": [2.99, 8.94, 5.01]}}, {"charge": "−1", "unpaired_electrons": 0, "carriers": "on or beside the defect", "lowest_of_the_charges_tried_at_fermi_levels": "above 2.93 eV", "formation_energy_in_r2scan_ev": 4.3, "correction_included_in_hse06_ev": 0.09, "bonds_of_the_added_P": "O at 1.57, N at 1.70, O at 1.81 Å", "unpaired_electrons_tried_in_either_method": [0, 2], "starts": {"HSE06": 1, "r²SCAN": 19}, "largest_force_ev_per_angstrom": 0.041, "relaxed_positions_of_atoms_that_moved_over_0.15_angstrom": {"Hf1": [6.13, 1.38, 8.84], "Hf2": [8.19, 10.45, 3.25], "Hf5": [4.48, 9.37, 9.09], "Hf6": [10.5, 0.84, 1.82], "Hf10": [8.97, 4.14, 2.75], "Hf15": [4.29, 0.55, 5.69], "Hf17": [6.03, 5.99, 4.37], "Hf18": [7.01, 9.14, 6.4], "N26": [2.89, 8.58, 8.1], "N28": [3.06, 1.87, 6.79], "N32": [3.41, 11.51, 4.23], "N35": [7.16, 7.35, 5.32], "N40": [8.19, 1.15, 9.01], "O42": [8.62, 8.43, 3.38], "O45": [7.0, 10.32, 4.78], "O51": [7.03, -0.22, 6.97], "O55": [4.56, 9.43, 3.12], "O56": [1.5, 3.92, 7.34], "O58": [8.86, 10.25, 8.97], "O59": [10.11, 7.04, 4.97], "O65": [1.36, 8.49, 5.78], "O66": [3.95, 9.54, 5.67], "O68": [5.69, 1.87, 5.27], "O75": [3.37, 2.53, 2.24], "O81": [8.04, 3.11, 4.31], "Si91": [8.45, 0.36, 7.46], "Si95": [0.61, 7.06, 5.57], "Si96": [2.55, 9.22, 6.59], "Si106": [2.84, 0.99, 2.45], "Si109": [6.46, 3.23, 4.85], "P110": [3.32, 9.83, 4.0]}}]}